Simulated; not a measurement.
{"material": "Nb₃Pb on Cd₂SeTe(001)", "family": "metallic compounds on III–V and II–VI semiconductors", "design": {"semiconductor": "Cd2SeTe", "face": "(001)", "contact": "Nb3Pb"}, "name": "Nb₃Pb on Cd₂SeTe(001)", "semiconductor": "Cd2SeTe", "semiconductor_face": "(001)", "contact": "Nb3Pb", "contact_structure": "relaxed from COD 1523834", "contact_space_group": "Pm-3n", "spin": "none, so any magnetic order is left out", "terminating_element": null, "segregated_element": null, "method": "Periodic cells of alternating semiconductor and contact, each with two interfaces and its own orientation of the contact, which takes the strain. The learned potential PET-MAD chose each cell's endings and arrangement. Our DFT code then relaxed all but the semiconductor's middle in r²SCAN (PAW, 480 eV). A barrier joins r²SCAN's Fermi level to the bulk's HSE06 band edges through the electrostatic potential in that middle, with spin–orbit coupling in the valence edge. It and the interface energy are means of the cell's two interfaces. The interface energy is against the bulk semiconductor and the strained contact, whose strain energy is the learned potential's, at the chemical potentials given, which are in the middle of any range that is left free, and against the pure element for any added atoms. That with no reservoir has each cell at the potentials that favour it least, of those that the two crystals allow with the difference between the two mixed elements held as given. A relaxation has settled once its forces are under 0.12 eV/Å and the next step promises under 0.03 eV, or once they are under 0.35 eV/Å and two steps have gained under 0.03 eV.", "check_against_measurements": {"summary": "This method failed its comparison with measurements on such contacts. Against 47 published barriers of cleanly laid contacts on III–V crystals, nearly all pure metals and two on an antimony-covered face, it was 0.30 eV off (root mean square), and 0.19 eV too low on average. The difference between two contacts on one crystal was 0.22 eV off, which is worse than the 0.17 eV of predicting none, though the difference between two semiconductors under one metal did beat that. These compounds, the ordered alloys and interface energies are unchecked. So these values are this method's, and aren't known to be a real contact's.", "properties": {}}, "notes": ["with one cell, the barrier is that of the arrangement found, and another search could give a different one", "every interface is clean and at 0 K; the search lets the outer 3 to 4 Å of each crystal mix, which for a reactive metal can take up most or all of the contact, as that may be only 11 Å thick", "the search is short and can miss the lowest arrangement, and the barriers have no image lowering or band bending", "the k-mesh is shifted to leave out the zone's centre, so states at a band's very edge aren't sampled; a negative barrier means that the Fermi level lies in the band, and its size is rough", "VASP supplied the band edges' small steps from the k-mesh to the true extrema, and the spin–orbit shift", "the two mixed elements' chemical potentials differ as the energies of formation of CdSe and CdTe do, or as nearly as the contact allows", "Cd₂SeTe is an ordered crystal, which stands for the alloy with equal parts", "a parent compound's calculated gap is 0.2 to 0.4 eV too narrow, so this crystal's is probably narrower than the real alloy's", "the comparison with measurements above has no II–VI crystal; in a separate one, electron barriers on ZnS, ZnTe and CdTe were nearly 0.4 eV too low"], "caution": "Some of these results are doubtful; see the notes after them.", "electron_barrier_eV": -0.01, "hole_barrier_eV": 1.11, "hse06_band_gap_eV": 1.1, "interface_energy_J_per_m2": 0.41, "interface_energy_with_no_reservoir_J_per_m2": 0.78, "values_are": "means over the cells", "cells_without_a_result": 0, "barrier_standard_error_eV": 0.14, "barrier_standard_error_is": "from the 0.14 eV by which such a contact's cells usually scatter", "chemical_potentials_against_the_elements_eV": {"Cd": -0.55, "Se": -0.95, "Te": -0.55, "Nb": 0.03, "Pb": 0.03}, "cells": [{"contact_face": "(100)", "contact_strains_percent": [-6.0, -6.0], "area_angstrom2": 101.3, "formula": "Cd40Nb52Pb16Se27Te21", "electron_barrier_eV": -0.01, "hole_barrier_eV": 1.11, "interface_energy_J_per_m2": 0.41, "rough_electron_barriers_at_the_semiconductors_upper_and_lower_faces_from_the_field_in_its_middle_eV": [-0.11, 0.08], "k_mesh": [4, 4, 1], "largest_force_eV_per_angstrom": 0.102, "relaxation_settled": true, "thickest_mixed_layer_angstrom": 0.0, "contact_atoms": 68, "contact_atoms_over_3.6_angstrom_from_the_semiconductors": 38, "structure_from_the_learned_potential": {"lattice_angstrom": [[-9.0, 4.501, 0.0], [-4.5, -9.002, 0.0], [-1.572, 4.181, 40.116]], "species": ["Nb", "Nb", "Nb", "Nb", "Nb", "Pb", "Nb", "Nb", "Nb", "Nb", "Pb", "Nb", "Nb", "Nb", "Pb", "Pb", "Nb", "Nb", "Nb", "Nb", "Se", "Se", "Se", "Se", "Se", "Se", "Cd", "Cd", "Cd", "Cd", "Cd", "Te", "Te", "Te", "Te", "Te", "Cd", "Cd", "Cd", "Cd", "Cd", "Se", "Se", "Se", "Se", "Se", "Cd", "Cd", "Cd", "Cd", "Cd", "Te", "Te", "Te", "Te", "Te", "Cd", "Cd", "Cd", "Cd", "Cd", "Se", "Se", "Se", "Se", "Se", "Cd", "Cd", "Cd", "Cd", "Cd", "Te", "Te", "Te", "Te", "Te", "Cd", "Cd", "Cd", "Cd", "Cd", "Se", "Se", "Se", "Se", "Se", "Cd", "Cd", "Cd", "Cd", "Cd", "Te", "Te", "Te", "Te", "Te", "Cd", "Cd", "Cd", "Cd", "Cd", "Te", "Se", "Se", "Se", "Se", "Se", "Se", "Nb", "Nb", "Nb", "Nb", "Pb", "Pb", "Pb", "Nb", "Pb", "Nb", "Nb", "Nb", "Nb", "Nb", "Nb", "Nb", "Nb", "Nb", "Nb", "Nb", "Pb", "Pb", "Pb", "Pb", "Nb", "Nb", "Nb", "Nb", "Nb", "Nb", "Nb", "Nb", "Nb", "Nb", "Nb", "Nb", "Nb", "Nb", "Nb", "Nb", "Nb", "Nb", "Nb", "Nb", "Pb", "Pb", "Pb", "Pb"], "cartesian_positions_angstrom": [[-11.006, -5.472, -18.48], [-6.342, -7.812, -18.492], [-4.223, -3.234, -18.414], [-8.558, -1.06, -18.411], [-8.65, 1.84, -17.365], [-8.636, -6.56, -17.371], [-1.918, -1.555, -17.329], [-6.355, -4.891, -17.301], [-8.661, -3.729, -17.252], [-10.912, -2.804, -17.231], [-10.89, 0.06, -17.261], [-4.244, -6.12, -17.234], [-6.451, 0.697, -17.08], [-4.128, -0.457, -17.085], [-13.192, -4.405, -16.469], [-6.384, -2.129, -16.328], [-3.966, -3.498, -15.628], [-6.673, -7.742, -15.638], [-10.776, -5.706, -15.622], [-8.872, -0.999, -15.508], [-8.07, 1.41, -14.907], [-5.466, -5.516, -14.884], [-9.792, -3.405, -14.844], [-2.632, -1.302, -14.855], [-4.809, 1.121, -14.767], [-11.05, -0.157, -13.971], [-7.07, -1.654, -13.197], [-6.784, -7.297, -12.769], [-6.568, 2.927, -12.734], [-2.154, -2.576, -12.296], [-11.231, -2.051, -12.178], [-4.708, -2.22, -11.231], [-8.79, 2.295, -10.947], [-8.937, -6.738, -10.97], [-8.82, -2.29, -10.879], [-4.64, -6.812, -10.909], [-4.553, -4.399, -9.378], [-4.542, -0.069, -9.364], [-8.982, 0.003, -9.239], [-8.95, -4.546, -9.195], [-9.026, 4.469, -9.165], [-11.234, -4.502, -7.789], [-11.293, 0.02, -7.87], [-6.703, -4.497, -7.779], [-6.724, -0.004, -7.8], [-2.32, -0.016, -7.819], [-6.75, 2.25, -6.324], [-11.251, -2.25, -6.324], [-6.75, -6.751, -6.324], [-6.75, -2.25, -6.324], [-2.25, -2.25, -6.324], [-4.5, 2.25, -4.631], [-9.0, -2.25, -4.631], [-4.5, -6.751, -4.631], [-4.5, -2.25, -4.631], [-9.0, 2.25, -4.631], [-9.0, -4.501, -2.94], [-9.0, 0.0, -2.94], [-4.5, -4.501, -2.94], [-4.5, 0.0, -2.94], [0.0, 0.0, -2.94], [-11.251, -4.501, -1.47], [-11.251, 0.0, -1.47], [-6.75, -4.501, -1.47], [-6.75, 0.0, -1.47], [-2.25, 0.0, -1.47], [-6.75, 2.25, 0.0], [-11.251, -2.25, 0.0], [-6.75, -6.751, 0.0], [-6.75, -2.25, 0.0], [-2.25, -2.25, 0.0], [-4.5, 2.25, 1.693], [-9.0, -2.25, 1.693], [-4.5, -6.751, 1.693], [-4.5, -2.25, 1.693], [-9.0, 2.25, 1.693], [-9.0, -4.501, 3.384], [-9.0, 0.0, 3.384], [-4.5, -4.501, 3.384], [-4.5, 0.0, 3.384], [0.0, 0.0, 3.384], [-11.251, -4.501, 4.854], [-11.251, 0.0, 4.854], [-6.75, -4.501, 4.854], [-6.75, 0.0, 4.854], [-2.25, 0.0, 4.854], [-6.75, 2.25, 6.324], [-11.251, -2.25, 6.324], [-6.75, -6.751, 6.324], [-6.75, -2.25, 6.324], [-2.25, -2.25, 6.324], [-4.516, 2.26, 8.254], [-9.025, -2.53, 8.027], [-4.498, -6.649, 7.971], [-4.517, -2.222, 7.98], [-8.961, 2.04, 8.02], [-13.356, -4.597, 9.328], [-4.98, -0.088, 9.718], [-4.344, -4.433, 9.655], [-8.988, -0.333, 9.751], [-8.598, -4.593, 10.273], [-2.134, -3.729, 11.198], [-6.935, -1.097, 11.274], [-4.826, -8.063, 11.584], [-5.673, -4.628, 12.22], [-3.546, -0.24, 12.275], [-10.26, -2.548, 12.304], [-7.914, 2.173, 12.313], [-7.88, -3.392, 12.872], [-3.472, -5.901, 12.963], [-1.213, -1.267, 12.987], [-5.883, 0.729, 13.043], [-9.091, -5.828, 13.718], [-2.359, -3.578, 14.443], [-4.592, -8.086, 14.59], [-6.314, -5.778, 14.594], [-6.881, -1.359, 14.616], [-9.715, -1.375, 14.652], [-8.533, 0.987, 14.664], [-2.981, 0.918, 14.636], [-5.178, -3.638, 14.647], [-10.72, -3.604, 14.681], [-4.024, -1.3, 14.671], [-7.364, 3.126, 14.717], [-8.024, -3.678, 15.845], [-5.709, 0.978, 15.86], [-1.236, -1.342, 15.893], [-3.474, -5.818, 15.88], [-5.735, -4.71, 17.385], [-3.486, -0.21, 17.378], [-10.228, -2.46, 17.376], [-7.98, 2.046, 17.444], [-5.766, -1.884, 17.363], [-8.038, -6.368, 17.244], [-10.273, 0.379, 17.334], [-12.511, -4.131, 17.383], [-3.44, -3.045, 17.338], [-5.706, -7.534, 17.356], [-7.953, -0.78, 17.361], [-10.168, -5.304, 17.318], [-3.478, -5.837, 18.758], [-1.244, -1.322, 18.77], [-7.987, -3.583, 18.752], [-5.721, 0.907, 18.762], [-5.203, -3.644, 20.229], [-2.938, 0.885, 20.119], [-9.676, -1.338, 20.084], [-7.443, 3.118, 20.354], [-6.275, -5.782, 20.186], [-4.038, -1.315, 20.137], [-10.781, -3.562, 20.138], [-8.508, 0.991, 20.24], [-2.356, -3.575, 20.132], [-4.604, -8.095, 20.137], [-6.857, -1.331, 20.123], [-9.118, -5.843, 20.123]]}, "structure_relaxed_in_r2scan": {"lattice_angstrom": [[-9.0, 4.501, 0.0], [-4.5, -9.002, 0.0], [-1.566, 4.165, 40.123]], "species": ["Nb", "Nb", "Nb", "Nb", "Nb", "Pb", "Nb", "Nb", "Nb", "Nb", "Pb", "Nb", "Nb", "Nb", "Pb", "Pb", "Nb", "Nb", "Nb", "Nb", "Se", "Se", "Se", "Se", "Se", "Se", "Cd", "Cd", "Cd", "Cd", "Cd", "Te", "Te", "Te", "Te", "Te", "Cd", "Cd", "Cd", "Cd", "Cd", "Se", "Se", "Se", "Se", "Se", "Cd", "Cd", "Cd", "Cd", "Cd", "Te", "Te", "Te", "Te", "Te", "Cd", "Cd", "Cd", "Cd", "Cd", "Se", "Se", "Se", "Se", "Se", "Cd", "Cd", "Cd", "Cd", "Cd", "Te", "Te", "Te", "Te", "Te", "Cd", "Cd", "Cd", "Cd", "Cd", "Se", "Se", "Se", "Se", "Se", "Cd", "Cd", "Cd", "Cd", "Cd", "Te", "Te", "Te", "Te", "Te", "Cd", "Cd", "Cd", "Cd", "Cd", "Te", "Se", "Se", "Se", "Se", "Se", "Se", "Nb", "Nb", "Nb", "Nb", "Pb", "Pb", "Pb", "Nb", "Pb", "Nb", "Nb", "Nb", "Nb", "Nb", "Nb", "Nb", "Nb", "Nb", "Nb", "Nb", "Pb", "Pb", "Pb", "Pb", "Nb", "Nb", "Nb", "Nb", "Nb", "Nb", "Nb", "Nb", "Nb", "Nb", "Nb", "Nb", "Nb", "Nb", "Nb", "Nb", "Nb", "Nb", "Nb", "Nb", "Pb", "Pb", "Pb", "Pb"], "cartesian_positions_angstrom": [[-11.003, -5.485, -18.452], [-6.378, -7.81, -18.449], [-4.182, -3.236, -18.436], [-8.595, -1.037, -18.409], [-8.654, 1.824, -17.364], [-8.645, -6.543, -17.339], [-1.943, -1.557, -17.333], [-6.359, -4.924, -17.277], [-8.663, -3.738, -17.257], [-10.88, -2.748, -17.179], [-10.886, 0.087, -17.22], [-4.211, -6.049, -17.17], [-6.442, 0.73, -17.092], [-4.108, -0.416, -17.083], [-13.186, -4.386, -16.648], [-6.362, -2.122, -16.652], [-4.007, -3.484, -15.597], [-6.634, -7.71, -15.586], [-10.794, -5.652, -15.565], [-8.794, -1.049, -15.51], [-8.074, 1.395, -14.914], [-5.515, -5.482, -14.834], [-9.679, -3.434, -14.832], [-2.633, -1.299, -14.848], [-4.832, 1.125, -14.768], [-11.053, -0.2, -13.932], [-6.949, -1.66, -13.28], [-6.838, -7.31, -12.722], [-6.644, 3.072, -12.7], [-2.127, -2.634, -12.282], [-11.248, -2.088, -12.133], [-4.689, -2.24, -11.218], [-8.799, 2.284, -10.879], [-8.995, -6.743, -10.949], [-8.787, -2.297, -10.912], [-4.664, -6.819, -10.863], [-4.548, -4.402, -9.352], [-4.55, -0.076, -9.361], [-8.984, -0.043, -9.232], [-8.949, -4.533, -9.206], [-9.032, 4.469, -9.125], [-11.226, -4.501, -7.767], [-11.29, 0.016, -7.842], [-6.707, -4.496, -7.762], [-6.728, -0.009, -7.78], [-2.335, -0.016, -7.79], [-6.75, 2.25, -6.324], [-11.251, -2.25, -6.324], [-6.75, -6.751, -6.324], [-6.75, -2.25, -6.324], [-2.25, -2.25, -6.324], [-4.5, 2.25, -4.631], [-9.0, -2.25, -4.631], [-4.5, -6.751, -4.631], [-4.5, -2.25, -4.631], [-9.0, 2.25, -4.631], [-9.0, -4.501, -2.94], [-9.0, 0.0, -2.94], [-4.5, -4.501, -2.94], [-4.5, 0.0, -2.94], [0.0, 0.0, -2.94], [-11.251, -4.501, -1.47], [-11.251, 0.0, -1.47], [-6.75, -4.501, -1.47], [-6.75, 0.0, -1.47], [-2.25, 0.0, -1.47], [-6.75, 2.25, 0.0], [-11.251, -2.25, 0.0], [-6.75, -6.751, 0.0], [-6.75, -2.25, 0.0], [-2.25, -2.25, 0.0], [-4.5, 2.25, 1.693], [-9.0, -2.25, 1.693], [-4.5, -6.751, 1.693], [-4.5, -2.25, 1.693], [-9.0, 2.25, 1.693], [-9.0, -4.501, 3.384], [-9.0, 0.0, 3.384], [-4.5, -4.501, 3.384], [-4.5, 0.0, 3.384], [0.0, 0.0, 3.384], [-11.251, -4.501, 4.854], [-11.251, 0.0, 4.854], [-6.75, -4.501, 4.854], [-6.75, 0.0, 4.854], [-2.25, 0.0, 4.854], [-6.75, 2.25, 6.324], [-11.251, -2.25, 6.324], [-6.75, -6.751, 6.324], [-6.75, -2.25, 6.324], [-2.25, -2.25, 6.324], [-4.513, 2.311, 8.196], [-9.021, -2.524, 8.034], [-4.499, -6.66, 7.952], [-4.51, -2.216, 7.952], [-8.96, 2.044, 8.012], [-13.278, -4.599, 9.348], [-4.999, -0.029, 9.632], [-4.308, -4.444, 9.629], [-8.974, -0.322, 9.767], [-8.601, -4.64, 10.306], [-2.148, -3.757, 11.198], [-6.863, -1.02, 11.208], [-4.877, -8.023, 11.548], [-5.674, -4.59, 12.28], [-3.555, -0.267, 12.306], [-10.254, -2.558, 12.329], [-7.916, 2.213, 12.343], [-7.95, -3.523, 12.924], [-3.47, -5.908, 12.938], [-1.23, -1.259, 12.993], [-5.864, 0.773, 13.037], [-9.102, -5.862, 14.158], [-2.36, -3.58, 14.495], [-4.594, -8.098, 14.587], [-6.266, -5.795, 14.631], [-6.887, -1.371, 14.561], [-9.704, -1.369, 14.674], [-8.53, 0.968, 14.672], [-2.933, 0.87, 14.658], [-5.18, -3.626, 14.704], [-10.762, -3.576, 14.705], [-4.04, -1.305, 14.715], [-7.419, 3.128, 14.762], [-8.002, -3.655, 15.871], [-5.732, 0.935, 15.893], [-1.227, -1.342, 15.911], [-3.494, -5.833, 15.877], [-5.735, -4.713, 17.451], [-3.479, -0.206, 17.41], [-10.231, -2.465, 17.385], [-7.979, 2.04, 17.502], [-5.779, -1.876, 17.371], [-8.046, -6.364, 17.211], [-10.285, 0.38, 17.349], [-12.516, -4.133, 17.375], [-3.433, -3.051, 17.355], [-5.685, -7.548, 17.354], [-7.932, -0.789, 17.363], [-10.162, -5.313, 17.272], [-3.468, -5.84, 18.765], [-1.251, -1.332, 18.794], [-7.989, -3.568, 18.772], [-5.722, 0.885, 18.785], [-5.205, -3.66, 20.388], [-2.944, 0.871, 20.165], [-9.678, -1.366, 20.09], [-7.428, 3.135, 20.391], [-6.27, -5.785, 20.218], [-4.029, -1.314, 20.176], [-10.772, -3.563, 20.154], [-8.497, 0.996, 20.306], [-2.356, -3.592, 20.152], [-4.599, -8.097, 20.134], [-6.852, -1.345, 20.16], [-9.111, -5.843, 20.096]]}}], "notes_on_the_results": {"notes": ["in cell 1 the two interfaces together are rich in the semiconductor's anions, as the search could choose among a face's endings and add atoms; a real contact with fewer to draw on could have another barrier", "at electron barriers under 0.14 eV the Fermi level is inside r²SCAN's own conduction band, whose electrons may hold the barrier up", "the search could add or remove atoms at the chemical potentials given, as if from a reservoir, and the interface energy includes what that gained; had the two crystals been their only source, with pure elements left over or the alloy's proportions shifted, the same cells would give 0.78 J/m², or less if those elements reacted in turn", "along (001) this ordered alloy is a stack of pure planes, and the search tried only three of each face's four endings, so which parent compound's layer meets the contact, and a surplus of up to a plane, may come from that limit or from only a slight preference"]}, "run_times": ["structure search with the learned potential PET-MAD (156 atoms): 1,300 s on 16 vCPUs (AMD EPYC).", "r²SCAN relaxation in our DFT code (156 atoms): 404 s on 16 vCPUs (AMD EPYC).", "r²SCAN single point in our DFT code (156 atoms): 807 s on 60 vCPUs (AMD EPYC)."]}